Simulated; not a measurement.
{"formula": "CsDyMnCl6", "space_group": "P312", "property": "electric field gradients and quadrupole couplings", "method": {"name": "r²SCAN+U+rVV10 (U = 1.7 eV on Mn)", "program": "our DFT code", "known_error": "In our tests on 74 crystals, none a known magnet or with a U, 83 quadrupole couplings lay typically 10% from the measured ones, but small ones can be far off, and in four salts with nearly degenerate d orbitals Fe's Mössbauer splittings were mostly 1.6 to 3 times too large."}, "notes": ["The gradients are for atoms at rest. Vzz is the tensor's principal value of largest size. A coupling is the size of eQVzz/h, for the isotope's tabulated quadrupole moment Q (Stone, IAEA, INDC(NDS)-0833, 2021).", "The gradients are those of the magnetic state, whose order, uneven filling of the orbitals or slight distortion can give a site a gradient or an asymmetry that the structure's symmetry forbids. Where it makes a site's atoms differ, the largest is given. An NQR line leaves out the hyperfine field of that order, which would split it.", "Any hyperfine field from the 4f moments of Dy is left out.", "The remaining notes are on the crystal's structure and ground state.", "Dy is calculated as trivalent, with its 4f electrons held in the core, so their moment and levels are left out. Its PAW file is pslibrary's, regenerated with an added f projector that was set by agreement with VASP.", "In our tests on five chlorides and bromides, the gap in r²SCAN with a U was up to 1.5 eV too narrow.", "r²SCAN+U+rVV10 can choose the wrong magnetic order, or give one to a crystal that really has none."], "caution": "The crystal's structure or ground state is in some doubt; see the notes after the results.", "values": {"sites": {"Cs": {"Vzz_1e21_V_per_m2": -5.3, "asymmetry": 0.0, "isotope": "133Cs", "quadrupole_coupling_size_MHz": 0.439, "highest_NQR_line_MHz": 0.094}, "Dy": {"Vzz_1e21_V_per_m2": null}, "Mn": {"Vzz_1e21_V_per_m2": -0.37, "asymmetry": 0.0, "isotope": "55Mn", "quadrupole_coupling_size_MHz": 2.94, "highest_NQR_line_MHz": 0.883}, "Cl": {"Vzz_1e21_V_per_m2": -4.37, "asymmetry": 0.64, "Vzz_axis": "at 88° to its shortest bond (to Mn)", "isotope": "35Cl", "quadrupole_coupling_size_MHz": 8.63, "highest_NQR_line_MHz": 4.6}}}, "structure": {"cell": {"a": 6.726, "c": 7.639}, "sites": [["Cs", "1a", 0, 0, 0], ["Dy", "1d", "1/3", "2/3", 0.5], ["Mn", "1f", "2/3", "1/3", 0.5], ["Cl", "6l", 0.3791, 0.0099, 0.3047]], "relaxed_in": "r²SCAN+U+rVV10 (U = 1.7 eV on Mn)", "starting_structure": "a calculated one from the Alexandria database"}, "ground_state": {"method": "r²SCAN+U+rVV10", "program": "our DFT code", "energy_above_hull_meV_per_atom": 45, "magnetic_order_without_4f_moments": "ferromagnetic", "kind_of_order_is_decided_in_this_method": false}, "notes_on_the_results": {"notes": ["In 10²¹ V/m², Vzz comes out as +0.91 (asymmetry 0.00) at Dy. That isn't given as a value, since the 4f electrons are frozen as a round shell, which leaves out their own gradient.", "By Löwdin's projections, Cl's p orbital along the axis of Vzz holds 1.90 electrons, and the two across it 1.82 each on average. These counts move charge from anions to cations, so they compare only between sites with like neighbours, and to about 0.03 electron. In our tests an imbalance of under 0.2 electron followed the gradient poorly.", "The remaining notes are on the crystal's structure and ground state.", "The magnetic order is undecided, since the lowest states are too close to rank with confidence.", "The gap depends on the order: in r²SCAN+U+rVV10 and on the same k-points, another state, with opposed spins and no net moment, has a gap that is 0.07 eV wider."]}, "run_times": {"this_property": ["Our DFT code, r²SCAN+U+rVV10 single point with electric field gradients (9 atoms, 192 k-points, spin-polarised): 16 s on 16 vCPUs (AMD EPYC).", "Our DFT code, r²SCAN+U+rVV10 single point (9 atoms, 192 k-points, spin-polarised): 17 s on 16 vCPUs (AMD EPYC).", "Together these used 8.8 vCPU-minutes."]}}